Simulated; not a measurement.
{"formula": "Rb2K2ZnSb2", "space_group": "R-3m", "property": "refractive index and optical absorption", "method": {"name": "r²SCAN+rVV10 by independent particles, moved to HSE06's gap, without excitons, local fields, phonons or spin–orbit coupling", "program": "dft", "known_error": "In our tests on 54 crystals with direct gaps over 1.2 eV, it missed the refractive index measured below the gap by 3% on average, while Abbe numbers were about a quarter too high, and absorption near the edge was often only half the measured."}, "notes": ["If p, d or f levels of Sb form a band edge, spin–orbit coupling mixes them, which can brighten a weak or forbidden transition, though not one that parity forbids, and can shrink the spread between polarisations.", "The onsets share the error of HSE06's gap. In our tests on 150 semiconductors to which it gave 1 to 4 eV, HSE06 missed the measured gap by 0.3 eV on average, and was up to about 1 eV too narrow in ionic ones.", "The remaining notes are on the crystal's structure and ground state.", "The gap in r²SCAN+rVV10 is typically 20 to 30% too narrow, by our tests."], "caution": "Some of these results are doubtful; see the notes after them.", "values": {"refractive_index_at_long_wavelengths": 2.34, "electronic_permittivity": 5.47, "refractive_index_at_589_nm": 2.92, "refractive_index_at_589_nm_by_polarisation": {"across c": 2.53, "along c": 3.57}, "birefringence_at_long_wavelengths": 0.547, "birefringence_at_589_nm": 1.032, "abbe_number": null, "onset_of_direct_absorption_at_1_per_μm_eV": 2.16, "onset_above_band_gap_eV": 0.65, "onset_of_direct_absorption_at_10_per_μm_eV": 2.54, "direct_absorption_at_589_nm_per_μm": 0.43, "efficiency_of_an_ideal_solar_cell_0.5_μm_thick_by_direct_absorption_percent": 14.6}, "structure": {"cell": {"a": 6.101, "c": 28.515}, "sites": [["Rb", "6c", 0, 0, 0.3769], ["K", "6c", 0, 0, 0.2087], ["Zn", "3a", 0, 0, 0], ["Sb", "6c", 0, 0, 0.0866]], "relaxed_in": "r²SCAN+rVV10", "starting_structure": "a calculated one from the Open Quantum Materials Database"}, "ground_state": {"method": "r²SCAN+rVV10", "program": "dft", "energy_above_hull_meV_per_atom": 21, "magnetic_order": "none"}, "notes_on_the_results": {"notes": ["Every transition is moved up by 0.25 eV, which makes the least direct gap 1.61 eV, as in HSE06. The band gap in HSE06 is 1.52 eV, and without phonons nothing is absorbed between the two.", "The transition across r²SCAN+rVV10's least direct gap, at Γ, is forbidden or nearly so: its Kane energy 2|p|²/m is under 0.01 eV. The first transition at that point whose mean Kane energy is 1 eV or more lies 0.55 eV higher.", "Direct absorption that is under 1 per μm, but can still matter in a thick piece, begins at the least direct gap of 1.61 eV.", "Some polarisation reaches 1 per μm at 2.15 eV, and at 2.27 eV all of them do, a spread of 0.12 eV. By axis, it is first reached at 2.15 eV across c and 2.27 eV along c.", "Up to 9 eV, the mean ε₂, smoothed by 0.1 eV, has peaks of 11 at 3.0 eV, 7.9 at 4.2 eV, 5.2 at 5.3 eV and 1.6 at 7.3 eV.", "Light of 589 nm lies above the direct gap, so the index there is the real part of a complex one, which we haven't tested and which can change fast with the wavelength. The mean index rises by 1.3634 from 656 to 486 nm, for an Abbe number of 1.4, which doesn't count, since the crystal absorbs at or near those wavelengths.", "Sunlight (AM1.5G) offers 28.4 mA/cm² above the band gap of 1.52 eV, of which a film 500 nm thick on a mirror, with no reflection at its front, absorbs 13.2 by direct transitions. With only the radiative loss of a perfect absorber with that gap, a film's efficiency would be 14.6%.", "Spin–orbit coupling, which is left out, narrows the least direct gap by 0.17 eV, and may move the onsets by as much. The absorption at 589 nm could then be much stronger."]}, "run_times": {"this_property": ["HSE06 single point with band energies (7 atoms, 49 k-points, bands at 4 k-points): 50 s on 16 vCPUs (Intel Xeon).", "r²SCAN+rVV10 single point with independent-particle optics (7 atoms, 64 k-points, 90 bands, k·p interpolation between the k-points): 54 s on 4 vCPUs (Intel Xeon).", "r²SCAN+rVV10 single point with independent-particle optics (7 atoms, 64 k-points, 1 k-point for the optics, 14 empty bands): 39 s on 4 vCPUs (Intel Xeon).", "Together these used 20 vCPU-minutes."]}}